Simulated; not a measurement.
{"formula": "TlFe2Cl8", "space_group": "C2/m", "property": "magnetic ordering temperature, exchange couplings and magnons", "method": {"name": "r²SCAN+U+rVV10 (U = 2.5 eV on Fe) fit to collinear orders' energies, with a classical Monte Carlo", "program": "The DFT code and UppASD 6.0.2", "known_error": "On oxides and fluorides with a U it was mostly too low, and came within a quarter of the measured ordering temperature for 7 of 9 in our first test but only 1 of 11 in a second, where it gave 0.1 to 2 times the measured one, and it was far too high for a ferromagnetic iodide."}, "notes": ["The couplings are from the energies of collinear orders, with the relaxed crystal held. 19 runs were made, in cells of up to 22 atoms. The k-meshes have 32 to 72 points.", "The Curie–Weiss temperature is much rougher than an ordering temperature, and can have the wrong sign where couplings compete.", "With the same couplings, quantum spins S would have mean-field and Curie–Weiss temperatures (S + 1)/S times as large as these classical ones.", "With a U the couplings and magnons may still be too strong. Classical spins order too low, which can hide that in the temperature.", "The values leave out spin–orbit coupling.", "The remaining notes are on the crystal's structure and ground state.", "In our tests on five chlorides and bromides, the gap in r²SCAN with a U was up to 1.5 eV too narrow.", "r²SCAN+U+rVV10 can choose the wrong magnetic order, or give one to a crystal that really has none."], "caution": "Some of these results are doubtful; see the notes after them.", "values": {"neel_temperature_K": null}, "structure": {"cell": {"a": 12.76, "b": 7.397, "c": 6.576, "beta": 101.14}, "sites": [["Tl", "2a", 0, 0, 0], ["Fe", "4i", 0.1985, 0, 0.6612], ["Cl", "4i", 0.1781, 0, 0.3167], ["Cl", "4i", 0.369, 0, 0.7732], ["Cl", "8j", 0.1108, 0.2295, 0.7713]], "relaxed_in": "r²SCAN+U+rVV10 (U = 2.5 eV on Fe)", "starting_structure": "a calculated one from the Alexandria database"}, "ground_state": {"method": "r²SCAN+U+rVV10", "program": "dft", "energy_above_hull_meV_per_atom": 87, "magnetic_order": "antiferromagnetic"}, "notes_on_the_results": {"notes": ["The fit is too poor for any of the figures below to be given as a value. Such a misfit comes from couplings of more than two spins, from orbitals that are filled differently in different orders, or from longer couplings than could be fitted.", "They are fitted to E = −Σ J e·e over pairs of unit vectors, so a positive J favours parallel spins. There are 7 couplings, out to 7.4 Å, which take in those of longer bonds. Of the couplings, 4 are too small to tell from none, and taken as none. The fit misses the energies by 9.7 meV per spin, where those energies span 120 meV per spin. The spins are Fe 4.5 μB, by the orders' net moments.", "The chief couplings in meV, each with the first atom's number of such neighbours: Fe–Fe +36.1 (1 at 5.10 Å), +15.3 (2 at 6.58 Å), +70.4 (1 at 7.36 Å).", "All of one atom's couplings add up to: Fe +137 meV.", "In the model this order is stable against every small turn, so no spiral, canting or other order lies lower.", "In a classical Monte Carlo (UppASD) it orders at 15 K, against 531 K in mean field. Its couplings of over a twentieth of the strongest join the spins only into chains. The Monte Carlo's figure then rests on what little holds the order together, and on the shape of the sample that was simulated, so it isn't given as a value. Whether and where the real crystal orders would also depend on quantum fluctuations and on the anisotropy, which is left out. The Curie–Weiss temperature is +531 K for these classical spins.", "Magnons, by UppASD's linear spin-wave theory without anisotropy: their band is 97 meV wide, and a softer mode lies below the long waves, so no speed is given for them."]}, "run_times": {"this_property": ["r²SCAN+U+rVV10 single point, 19 runs (spin-polarised): from 7 s to 27 s (both of those: 22 atoms, 32 k-points) on 16 vCPUs, summing to 4.8 min.", "UppASD, classical Heisenberg Monte Carlo temperature scan with the model's ground state and spin waves (4 spins and 8 couplings per cell, supercells of some thousands of spins): 23 s on 16 vCPUs (AMD EPYC).", "Together these used 83 vCPU-minutes."]}}